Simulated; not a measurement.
{"formula": "Na3Np3PuS8", "space_group": "R-3m", "property": "orbital make-up of the electronic states", "method": {"name": "r²SCAN, with Löwdin's projections of the states", "program": "our DFT code", "known_error": "In our tests on 61 crystals, our DFT code and VASP agreed within 0.05 eV on a centre and 1 point on a share nine times in ten, but another choice of orbitals often changes a share by 10 to 60% of itself, and typically moves a centre by 0.1 eV, or by 0.3 for an early metal's d and 0.7 for a metal's p."}, "notes": ["Our DFT code projects the states on free atoms' orbitals, made orthogonal by Löwdin's method, and our own script averages over energy, so counts and shares are approximate.", "A shell's centre is the mean energy of the middle 80% of its filled states, over all its element's atoms, and its marks are the means around their 10% and 90% points. Its count includes its share of the bonds, so a formally empty shell has one too.", "Energies are from the Fermi level, and states are counted down to −12 eV, or −17 for Np 6d, Pu 6d and S 3p. A shell may have gaps between its marks, so its centre is a mean and needn't be a level. Weight in a distant band can pull a mark far out, and the centre too.", "In reality the 5f states of Np and Pu are much changed by spin–orbit coupling and by correlation, which are left out, so their figures are only a rough guide.", "Densities of states are of both spins, and are converged to about 5%, except beside narrow peaks and in dips. Those at the Fermi level are averaged over about 0.1 eV, so beside a steep edge they take in its tail.", "The rest of the states lies in shells that aren't named, such as most elements' outer s, or in no orbital, as between the atoms. Most metals' empty p shells aren't projected on, so their neighbours' counts and shares take in part of that weight.", "The d shells of Np and Pu are wide enough to take in part of the neighbours' states, so their weight in the filled states and at the Fermi level can be too high.", "The remaining notes are on the crystal's structure and ground state.", "A partly filled 5f shell has several states in r²SCAN, and a calculation can end in one that is up to 0.1 eV per atom above the lowest, with another gap and another ranking of the magnetic orders.", "The ground state's moments on neptunium and plutonium are the spins alone, without the orbital moments that spin–orbit coupling brings. The real moments on neptunium and plutonium, and their order, may be quite different, or they may vanish.", "r²SCAN puts the filled 5f levels of neptunium and plutonium too high and the empty ones too low, which can close a gap, and then makes its magnetic order unreliable.", "r²SCAN can give a metal moments that are too large, or that the real one lacks, and can choose the wrong order."], "caution": "The crystal's structure or ground state is in some doubt; see the notes after the results.", "values": {"filled_shells": {"Np 6d": {"electrons_per_atom": 2.0, "centre_eV": null, "lower_mark_eV": null, "upper_mark_eV": -2.3}, "Np 5f": {"electrons_per_atom": 4.1, "centre_eV": -0.88, "lower_mark_eV": -2.5, "upper_mark_eV": -0.3}, "Pu 6d": {"electrons_per_atom": 2.2, "centre_eV": null, "lower_mark_eV": null, "upper_mark_eV": -2.4}, "Pu 5f": {"electrons_per_atom": 5.2, "centre_eV": -1.02, "lower_mark_eV": -2.5, "upper_mark_eV": -0.3}, "S 3p": {"electrons_per_atom": 4.7, "centre_eV": -3.09, "lower_mark_eV": -4.2, "upper_mark_eV": -2.2}}, "states_at_the_fermi_level_per_eV_per_atom": 0.46, "mean_states_per_eV_per_atom_in_ranges_from_the_fermi_level": {"−1.5 to 0 eV": 0.71, "−0.3 to 0 eV": 0.33, "0 to 0.3 eV": 0.32, "0 to 1.5 eV": 0.43}, "shares_at_the_fermi_level_percent": {"Pu 5f": 42, "Np 5f": 37, "S 3p": 15, "Np 6d": 4, "Pu 6d": 1, "the rest": 2}, "states_at_the_fermi_level_per_eV_per_atom_of_its_element": {"Np 6d": 0.1, "Np 5f": 0.85, "Pu 6d": 0.046, "Pu 5f": 2.91, "S 3p": 0.13}}, "structure": {"cell": {"a": 8.16, "c": 19.749}, "sites": [["Na", "9d", 0.5, 0, 0.5], ["Np", "9e", 0.5, 0, 0], ["Pu", "3a", 0, 0, 0], ["S", "6c", 0, 0, 0.2558], ["S", "18h", 0.1689, 0.8311, 0.5925]], "relaxed_in": "r²SCAN", "starting_structure": "a calculated one from the Alexandria database"}, "ground_state": {"method": "r²SCAN", "program": "our DFT code", "energy_above_hull_meV_per_atom": 29, "magnetic_order": "ferromagnetic", "kind_of_order_is_decided_in_this_method": false}, "notes_on_the_results": {"notes": ["Part of Np 6d lies far down, among the s bands, which pull its lower mark down to −12.8 eV, and can pull its centre too, which comes out at −4.73 eV, so neither is given as a value.", "Part of Pu 6d lies far down, among the s bands, which pull its lower mark down to −12.8 eV, and can pull its centre too, which comes out at −5.17 eV, so neither is given as a value.", "Within 1.5 eV of the Fermi level the density of states, per eV and atom and averaged over about 0.1 eV, is highest (1.74) at +1.30 eV. It stays above half of that from +1.18 to +1.43 eV. Unaveraged, it is under 0.002, as in a gap or a very light band, from about −1.78 to −1.23 eV.", "The remaining notes are on the crystal's structure and ground state.", "The magnetic order is undecided, since the runs disagree on how the lowest states rank."]}, "run_times": {"this_property": ["Our DFT code, r²SCAN single point with density of states (15 atoms, 6×6×6 k-mesh, 10×10×10 k-mesh for the density of states, spin-polarised): 12 min on 16 vCPUs (Intel Xeon)."]}}